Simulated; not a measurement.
{"formula": "ZrFe2", "space_group": "Fd-3m", "property": "the thermal expansion, the Grüneisen parameter, and the volume and bulk modulus when warm", "method": {"name": "quasi-harmonic phonons, starting from the crystal as relaxed in r²SCAN", "program": "The DFT code; the learned potential PET-OMat", "settings": {"functional": "r2SCAN", "axes": false}, "run_in": "r²SCAN", "by_quantity": ["bulk modulus: r²SCAN, Reuss's bound at 300 K", "Grüneisen parameter, linear thermal expansion: r²SCAN, quasi-harmonic to first order, at 300 K", "heat capacity: r²SCAN, quasi-harmonic to first order, at constant pressure, with the electrons' part, if any, at 300 K", "mean linear thermal expansion: r²SCAN, quasi-harmonic to first order"], "in_general": "Phonons at a few wavevectors are calculated with the crystal pulled and pushed, after relaxing it in the chosen functional. Grüneisen's relation gives the expansion, at the volume of 0 K. Further anharmonicity and magnetic disorder are left out. For 50 simple crystals at 300 K, PBEsol and r²SCAN were typically 5–10% off measurement, and one time in ten a quarter off (Adachi, 2009; Corruccini and Gniewek, 1961; others). The DFT code gives the forces and stresses. Our own scripts take the compliance and the phonons by finite differences, and sum over the modes. Learned potentials, on structures that they relaxed, usually guide the choice of wavevectors and swelling.", "caveats": ["Learned potentials only chose its wavevectors and screened its stability.", "This first-order formula was chosen here over the full quasi-harmonic one because it matched measured expansions better, and this crystal may have been among those compared."]}, "notes": ["Thermal expansion, quasi-harmonic to first order, in the DFT code with r²SCAN. The phonons are frozen waves at 3 special wavevectors, in supercells of up to 24 atoms, with the crystal pulled and pushed by up to 0.8%. The wavevectors were chosen by the learned potential PET-OMat, which gives 9.9 × 10⁻⁶/K for the mean coefficient, on a structure that the potential relaxed and DFT didn't. In our tests such a set typically missed a denser one's mean coefficient by 1%, and one time in ten by 4%."], "structure": {"origin_choice": 2, "cell": {"a": 7.101}, "sites": [["Zr", "8a", 0.125, 0.125, 0.125], ["Fe", "16d", 0.5, 0.5, 0.5]], "relaxed_in": "r²SCAN", "starting_structure": "a measured one from the Crystallography Open Database"}, "values": {"mean_linear_thermal_expansion_at_300_K_by_r²SCAN_in_10⁻⁶/K": 8.3, "mean_linear_thermal_expansion_from_300_to_1000_K_by_r²SCAN_in_10⁻⁶/K": 8.8, "mean_Grüneisen_parameter_at_300_K_by_r²SCAN": 1.28, "thermal_pressure_coefficient_at_300_K_by_r²SCAN_in_MPa/K": 3.33, "Reuss_bulk_modulus_at_300_K_by_r²SCAN_in_GPa": "132.2 (and 136.3 at 0 K without vibrations)", "heat_capacity_at_constant_pressure_at_300_K_by_r²SCAN_in_J/(K·mol_of_atoms)": 23.7, "volume_at_300_K_with_vibrations_by_r²SCAN_in_Å³_per_atom": "15.05 (and 14.92 without them)", "mean_linear_thermal_expansion_at_300_K_in_the_full_quasi-harmonic_approximation_by_r²SCAN_in_10⁻⁶/K": 8.5, "share_of_the_positive_part_of_the_expansion_at_300_K_that_modes_with_a_negative_Grüneisen_parameter_cancel_by_r²SCAN_in_%": 0}, "notes_on_the_results": {"notes": ["At 300 K the mean linear coefficient is 8.3 × 10⁻⁶/K. The mean coefficient is 4.6 at 100 K, 7.5 at 200 K, 8.6 at 400 K, 8.7 at 500 K, 8.9 at 700 K, 9.1 at 1000 K and 9.1 at 1300 K, and averages 8.8 from 300 to 1000 K. The modes and the stiffness are kept as at 0 K, so a real crystal's coefficient usually rises further when hot.", "At 300 K the coefficient is the mean Grüneisen parameter, 1.28, times the heat capacity, 2.61 J/(K cm³), over three times the bulk modulus, 134.5 GPa by Reuss's bound, all at the volume that zero-point motion gives at 0 K. The first two multiply to the thermal pressure coefficient, by which the pressure rises at fixed volume: 3.33 MPa/K. The full quasi-harmonic approximation, which lets the crystal soften as it swells and here, as a simplification, takes each frequency as a straight line in the strain, gives 8.5 × 10⁻⁶/K, which is no surer.", "The lowest third of the modes, at 136 cm⁻¹ on average and with 58% of their kinetic energy on Zr, have a Grüneisen parameter of 1.08, and add 2.4 × 10⁻⁶/K to the mean coefficient. For the middle third (197 cm⁻¹, 69% on Fe) those are 1.13 and 2.4, and for the highest (250 cm⁻¹, 89% on Fe) 1.68 and 3.4. In our test, a finer set of wavevectors typically moved such a parameter by under 0.1, but by up to 0.4, and a frequency by up to 6%. The electrons add 0.1 × 10⁻⁶/K to the mean coefficient. No mode at these wavevectors has a negative Grüneisen parameter.", "Zero-point motion changes the static crystal's volume by +0.39%, and warming to 300 K by a further +0.48%, which makes 15.05 Å³ per atom. That takes the bulk modulus from the static crystal's 136.3 GPa to 132.2. The heat capacity at 300 K is 23.5 J/(K·mol of atoms) at constant volume, and 23.7 at constant pressure. Of each, 0.4 is the electrons'.", "The calculated modes' frequencies follow, in cm⁻¹ at the volume of 0 K, with each one's Grüneisen parameter under an even pressure in brackets. At q = (1/2, 0, 0), which stands for 25.0% of the zone: 2 × 78 (1.16), 116 (1.47), 2 × 157 (1.12), 172 (1.52), 185 (1.06), 2 × 196 (0.92), 199 (0.85), 2 × 205 (1.19), 228 (1.54), 235 (1.69), 2 × 251 (1.78), 263 (1.81), 310 (1.88). At q = (1/2, 1/2, 0), which stands for 50.0% of the zone: 91 (0.69), 103 (1.08), 141 (1.09), 151 (0.97), 156 (1.30), 178 (1.38), 181 (0.91), 193 (1.07), 193 (1.40), 197 (0.83), 201 (1.02), 215 (1.38), 220 (1.49), 233 (1.64), 247 (1.66), 248 (1.71), 255 (1.68), 299 (1.80). At W, which stands for 25.0% of the zone: 2 × 120 (0.95), 2 × 150 (0.97), 2 × 170 (0.91), 2 × 174 (1.24), 2 × 199 (1.03), 2 × 220 (1.53), 2 × 220 (1.63), 2 × 235 (1.58), 2 × 272 (1.72). Here q is in the reciprocal axes of the conventional cell.", "In DFT the crystal is stable at the wavevectors that were calculated, near the volume that zero-point motion gives it, and hasn't been tested elsewhere. The electrons are smeared by 0.25 eV, which can hide an instability that comes from states near the Fermi level. The crystal is stable throughout the zone in the learned potential PET-OMat, on a structure that the potential relaxed and DFT didn't. Left out are defects, melting and other changes of phase, and any anharmonicity beyond the modes' shift with strain. The spins keep their order at 0 K, so what its loss does to the volume, which makes Invar and other magnets shrink, is left out too."], "on_the_method": {"caveats": ["The wavevectors were chosen by the learned potential PET-OMat, which gives 9.9 × 10⁻⁶/K for the mean coefficient, on a structure that the potential relaxed and DFT didn't. In our tests such a set typically missed a denser one's mean coefficient by 1%, and one time in ten by 4%.", "For the middle third (197 cm⁻¹, 69% on Fe) those are 1.13 and 2.4, and for the highest (250 cm⁻¹, 89% on Fe) 1.68 and 3.4. In our test, a finer set of wavevectors typically moved such a parameter by under 0.1, but by up to 0.4, and a frequency by up to 6%."]}}, "run_times": {"this_calculation": ["The learned potential PET-OMat, relaxation, and quasi-harmonic phonons in supercells (6-atom unit cell): 41 s on 4 vCPUs (Intel Xeon).", "r²SCAN single point, 6 runs (6 atoms, 1,024 k-points, spin-polarised): 17 to 24 s each on 4 vCPUs (AMD EPYC), summing to 2.1 min.", "r²SCAN single point, 14 runs (24 atoms, spin-polarised): from 49 s (80 k-points) to 3.0 min (96 k-points) on 16 vCPUs, summing to 19 min.", "Together these used 5.3 vCPU-hours."]}}